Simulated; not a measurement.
{"formula": "NaAgSbBr6", "space_group": "P312", "property": "Mössbauer parameters", "of": {"nucleus": "121Sb"}, "method": {"name": "r²SCAN+rVV10", "program": "dft", "known_error": "In our tests its isomer shifts missed 16 measured ones by 0.5 mm/s on average, and its quadrupole couplings missed 83 measured ones of various elements, three of them Sb's, by 10% in the median."}, "notes": ["The parameters are for atoms at rest. Velocities are for the γ ray of 37.13 keV. The coupling is eQVzz, for the ground level's tabulated quadrupole moment Q of −543 mb (Stone, IAEA, INDC(NDS)-0833, 2021).", "The hyperfine field rests on the calculated magnetic order, leaves out its orbital and dipolar parts, and isn't given as a value. At Sb in Pd₂MnSb it was 15% too large (Phys. Rev. C 13, OSTI 7362589).", "The isomer shift is against InSb, from the density at the nucleus by a straight line that is fitted to the measured shifts of 16 sites. In our tests that line put InSb itself at +0.47 mm/s, and not at zero. How well it ranks similar crystals hasn't been tested.", "Spin–orbit coupling is left out, which can move the gradients at and beside Sb. In our tests it moved some heavy elements' by next to nothing, and Bi's in Bi₂Se₃ by over half.", "The gradients are those of the magnetic state, whose order, uneven filling of the orbitals or slight distortion can give a site a gradient or an asymmetry that the structure's symmetry forbids.", "The remaining notes are on the crystal's structure and ground state.", "Without a U, r²SCAN+rVV10 can turn an insulating oxide or halide with moments into a metal.", "r²SCAN+rVV10 can give a metal moments that are too large, or that the real one lacks, and can choose the wrong order."], "caution": "The crystal's structure or ground state is in some doubt; see the notes after the results.", "structure": {"cell": {"a": 7.009, "c": 6.382}, "sites": [["Na", "1a", 0, 0, 0], ["Ag", "1d", "1/3", "2/3", 0.5], ["Sb", "1f", "2/3", "1/3", 0.5], ["Br", "6l", 0.358, 0.013, 0.7459]], "relaxed_in": "r²SCAN+rVV10", "starting_structure": "a calculated one from the Alexandria database"}, "values": {"sites": {"Sb": {"isomer_shift_mm_per_s": -4.83, "quadrupole_coupling_mm_per_s": -0.17, "Vzz_1e21_V_per_m2": 0.38, "asymmetry": 0, "Vzz_axis": "along c", "contact_hyperfine_field_T": null}}}, "ground_state": {"method": "r²SCAN+rVV10", "program": "dft", "energy_above_hull_meV_per_atom": 53, "magnetic_order": "ferromagnetic", "kind_of_order_is_decided_in_this_method": false}, "notes_on_the_results": {"notes": ["At Sb the calculation gives a contact hyperfine field of +347.9 T, counted as positive along the crystal's net spin moment.", "By Löwdin's projections, Sb's valence shell holds 1.75 s and 2.21 p electrons, of which the p orbital along the axis of Vzz holds 0.73 electrons, and the two across it 0.74 each on average. These counts move charge from anions to cations, so they compare only between sites with like neighbours, and to about 0.03 electron. In our tests an imbalance of under 0.2 electron followed the gradient poorly. In a few test crystals an s electron was worth about −19 mm/s of shift, and a p electron +1.", "The remaining notes are on the crystal's structure and ground state.", "The magnetic order is undecided, since no order with opposed spins was tried."]}, "run_times": {"this_property": ["r²SCAN+rVV10 single point with electric field gradients, 2 runs (9 atoms, spin-polarised): 57 s (810 k-points) and 99 s (1,872 k-points) on 16 vCPUs (Intel Xeon).", "r²SCAN+rVV10 single point (9 atoms, 392 k-points, spin-polarised): 48 s on 16 vCPUs (Intel Xeon).", "Together these used 54 vCPU-minutes."]}}